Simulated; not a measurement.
{"formula": "La12Y3Sc", "space_group": "P4/mmm", "property": "a calculation that gave no result", "of": {"calculation": "a calculation of field gradients", "settings": {"element": "Sc", "spin_orbit": false}}, "method": {"name": "a calculation of field gradients, for the crystal as relaxed in r²SCAN", "program": "dft"}, "notes": ["The remaining notes are on the crystal's structure and ground state.", "r²SCAN can give a metal moments that are too large, or that the real one lacks, and can choose the wrong order."], "caution": "The crystal's structure or ground state is in some doubt; see the notes after the results.", "structure": {"cell": {"a": 5.286, "c": 21.129}, "sites": [["La", "1a", 0, 0, 0], ["La", "1b", 0, 0, 0.5], ["La", "2g", 0, 0, 0.2519], ["La", "4i", 0, 0.5, 0.126], ["La", "4i", 0, 0.5, 0.3786], ["Y", "1c", 0.5, 0.5, 0], ["Y", "2h", 0.5, 0.5, 0.2513], ["Sc", "1d", 0.5, 0.5, 0.5]], "relaxed_in": "r²SCAN", "starting_structure": "a calculated one from the Alexandria database"}, "ground_state": {"method": "r²SCAN", "program": "dft", "energy_above_hull_meV_per_atom": 8, "magnetic_order": "antiferromagnetic"}, "notes_on_the_results": {"notes": ["The electrons settled in another state when they were calculated again.", "The remaining notes are on the crystal's structure and ground state.", "In its magnetic order, a distortion shifts atoms by up to 0.04 Å, which is averaged out in the structure that is given."]}, "run_times": {"this_calculation": ["r²SCAN single point with electric field gradients, 3 runs (32 atoms, spin-polarised): from 31 min (49 k-points) to 58 min (96 k-points) on 16 vCPUs (AMD EPYC), summing to 2.0 h."]}}